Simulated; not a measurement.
{"what": "The least recoil energy that knocks F off a surface, as in sputtering and in the ion step of plasma atomic layer etching", "surface": "bare amorphous InGaZnO₄, then modified (added HF: 2 in the cell, or 1.7 per nm²)", "kick": "It's given to the F atom, along the outward normal.", "series": "Other records change the material, its ending, the modifier, its coverage, the kicked atoms or the angle.", "method": "Born–Oppenheimer molecular dynamics in plane-wave PAW DFT, with r²SCAN in VASP, a cutoff of 400 eV and no dipole correction. It has Γ alone, Gaussian smearing of 0.08 eV, whose free energy it follows, and the PAW files F, Ga_d, H, In_d, O and Zn.", "search": "The kicked atoms are given one common velocity, and the rest start still, at 0 K. Velocity Verlet moves them on VASP's forces, with no thermostat and a time step that keeps each move under about 0.1 Å. As bonds stretch, the electrons are solved again from spin-polarised starts, and a lower state is taken. A trial near the threshold then goes back to about where that state became the lower. The energy that it still gains is added to the outward motion of the kicked atoms and their ligands. A trial ends once the leading atom has turned back, or has come clear, with whatever it carries, by 2.5 Å more than the covalent radii's sum and at least 4 Å, or by 0.8 Å less once it's over the whole slab and pulled by under 0.2 eV/Å. One that does neither in 1.6 ps or 700 steps, or that nears the slab's next image, counts as not leaving. One that is clear counts as leaving if it has energy to spare. That is its kinetic energy along the normal, less the binding that remains and the numerical drift of the total energy, of which a hot molecule, or one with atoms that weren't kicked, is charged only its rise's share. The binding comes from the slab and the fragment calculated apart, each neutral and as it stands. Kicks are tried until one that takes it off and one that doesn't lie within 6%. That assumes that a stronger kick never does less, which can fail where the atom runs into others or can take them with it. Where that seemed likely, a weaker kick was tried too.", "limits": "This is one site and one direction, and counts only the first flight. What leaves is taken to be neutral, and the electrons stay in their lowest state that was found. Their total spin is free to change, which a real flight may be too quick for, and would then cost more. There are no vibrations, which would spread the threshold, and no spin–orbit coupling, which would lower it for a heavy open-shell atom. It isn't the ion energy at which sputtering begins, since an ion passes on only part of its energy, and that has to be turned outwards.", "check_against_measurements": "Three thresholds in r²SCAN were checked against electron-beam damage. A threshold's largest part is the energy to free an atom, which was checked by 24 elements' cohesive energies, without zero-point or spin–orbit terms. In r²SCAN those are a mean of 0.36 eV (6%) off, and the differences between elements 0.51 eV (25%), of which 94% have the right sign. The three thresholds meet the marks that were set beforehand, and those differences miss theirs, of 20%. Neither check has a surface of this sort, so it's unchecked.", "slab": "Ga₁₂In₁₂Zn₁₂F₂H₈O₅₁, over 116 Å². The slab was cut from a glass that the learned potential PET-MAD-S 1.6 quenched from the melt, and that r²SCAN+rVV10 relaxed to zero stress. Its lower part is held, and carries three split water molecules. That potential placed the water, and annealed the slab, and r²SCAN+rVV10 then chose among several forms. Of the surface before its modification: This is one patch of 1.2 nm² of one glass, whose sites differ from each other and from other patches'. The modified layer is the lowest, in r²SCAN+rVV10 in our DFT code, of those that learned potentials proposed after 4,289 trial structures. A plasma leaves a layer that is less ordered, and often thicker. Its lattice is r²SCAN+rVV10's, from our DFT code. Its free atoms were relaxed in r²SCAN in VASP, to a largest force of 0.04 eV/Å.", "threshold_in_r²SCAN": {"eV": 6.33, "between_eV": [6.142, 6.48], "found": "where the spare energy vanishes, by interpolation", "the_F_leaves_just_above_it_as": "F", "ratio_to_the_frozen_removal_energy": 1.12}, "the_kicked_atoms": {"about": "In r²SCAN, before the kick. Bonds are judged by distance, up to 1.25 times the covalent radii's sum, but none is counted between a compound's cations, and only one for an H on a non-metal. Bader's charges scatter by about 0.1 e between like atoms.", "kicked_mass_Da": 19.0, "depth_of_the_F_under_the_highest_atom_Å": 0.36, "bonds_to_the_rest_Å": {"F–Ga": [1.78]}, "Bader_charges_e": {"the_kicked_F": -0.74, "mean_of_the_atoms_that_hold_it": {"Ga": 1.94}}, "the_slab's_gap_on_these_k_points_eV": 1.99}, "frozen_removal_energy": {"about": "The energy to take the kicked atoms far away with every atom frozen, theirs and the slab's, as single points on the r²SCAN structure. The slab and the free atoms are each neutral, and each the lowest that a few starting spins led to. The other methods start from r²SCAN's electronic states, and only rVV10 has long-range dispersion. Nothing relaxes, so it's more than a desorption energy.", "eV": {"r²SCAN": 5.64, "r²SCAN+rVV10": 5.68, "PBEsol": 5.88, "RPBE": 5.34, "HSE06": 5.59}, "the_methods": "agree that it costs energy", "spread_eV": 0.54, "spread_%_of_r²SCAN's": 9.7, "moments_in_r²SCAN_μB": {"free F": 1, "the slab that is left": 1.0}}, "trials_in_r²SCAN": [{"kick_eV": 6.142, "outcome": "F comes clear, but would fall back", "after_fs": 78, "steps_calculated": 54, "highest_rise_Å": 3.38, "kinetic_energy_along_the_normal_eV": 0.68, "binding_that_remains_eV": 0.86, "spare_eV": -0.23, "gained_by_changes_of_spin_state_eV": 0.02, "drift_of_the_total_energy_%_of_the_kick": 0.8}, {"kick_eV": 6.48, "outcome": "F leaves", "after_fs": 72, "steps_calculated": 50, "highest_rise_Å": 3.44, "kinetic_energy_along_the_normal_eV": 1.05, "binding_that_remains_eV": 0.82, "spare_eV": 0.18, "gained_by_changes_of_spin_state_eV": 0.02, "drift_of_the_total_energy_%_of_the_kick": 0.7}, {"kick_eV": 8.2, "outcome": "F leaves", "after_fs": 54, "steps_calculated": 41, "highest_rise_Å": 3.56, "kinetic_energy_along_the_normal_eV": 2.84, "binding_that_remains_eV": 0.73, "spare_eV": 2.13, "gained_by_changes_of_spin_state_eV": 0.03, "drift_of_the_total_energy_%_of_the_kick": -0.1}], "the_slowest_flight_that_left": {"about": "In r²SCAN, after the kick of 6.48 eV. The rise, the kinetic energy and the pull are along the normal, for the centre of mass of the kicked atoms with any ligands that hung on them, less any that have broken away. Their moment is that within the PAW spheres, which hold only part of it.", "columns": ["fs", "rise_Å", "kinetic_energy_eV", "the_cell's_potential_energy_eV", "pull_back_eV_per_Å", "moment_μB"], "rows": [[6.85, 0.54, 5.34, 1.13, 3.09, 0.0], [14.69, 1.07, 3.77, 2.58, 2.66, 0.0], [23.61, 1.57, 2.6, 3.62, 2.0, 0.0], [34.11, 2.06, 1.86, 4.31, 1.11, 0.36], [46.11, 2.55, 1.44, 4.72, 0.66, 0.45], [59.61, 3.04, 1.18, 4.97, 0.37, 0.5]], "hardest_pull_eV_per_Å": 3.09, "at_a_rise_of_Å": 0.62, "as_F_comes_clear": {"angle_from_the_normal_deg": 22, "kinetic_energy_of_its_sideways_motion_eV": 0.17, "kinetic_energy_of_the_slab_eV": 0.2, "largest_move_of_an_atom_of_the_slab_Å": 0.65}}, "least_energy_of_a_particle_that_could_give_the_kick": {"about": "By the kinematics of one elastic head-on collision, from the r²SCAN threshold. They hold only for one direct hit from behind the atom, as by an electron that has crossed a thin foil, and aren't thresholds for a plasma's ions.", "an_ion_eV": {"He": 11.0, "Ne": 6.34, "Ar": 7.25, "Kr": 10.5, "Xe": 14.3}, "an_electron_keV": 52.1}, "tests_of_the_method": {"The frozen removal energy in r²SCAN on a shifted 2×2 mesh": {"eV": 5.71, "difference_eV": 0.07, "difference_%": 1.2}}, "structure": {"about": "In Å, with atoms counted from 0.", "cell": [[10.829, 0.0, 0.0], [0.318, 10.751, 0.0], [0.0, 0.0, 26.0]], "symbols": ["O", "O", "Zn", "Zn", "O", "In", "In", "O", "O", "O", "Zn", "O", "O", "In", "Ga", "Ga", "O", "O", "O", "O", "O", "Zn", "O", "In", "In", "O", "O", "O", "O", "In", "O", "In", "Zn", "O", "Ga", "Zn", "In", "O", "Zn", "O", "O", "H", "H", "O", "H", "H", "O", "H", "H", "In", "O", "O", "O", "O", "Ga", "O", "O", "Zn", "O", "O", "Ga", "O", "O", "O", "O", "Ga", "Ga", "In", "Zn", "O", "Zn", "In", "In", "Ga", "O", "O", "O", "O", "Ga", "O", "O", "Zn", "O", "Zn", "O", "O", "O", "O", "O", "Ga", "O", "Ga", "Ga", "H", "F", "F", "H"], "positions": [[8.868, 9.608, 3.05], [4.489, 2.702, 5.114], [3.717, 7.121, 3.902], [6.086, 3.032, 4.03], [6.423, 4.947, 3.963], [3.377, 4.463, 5.578], [2.622, 1.39, 5.402], [1.716, 3.176, 5.243], [3.888, 10.652, 4.162], [0.259, 7.92, 5.051], [0.766, 6.134, 4.088], [2.601, 5.678, 4.016], [10.501, 5.272, 5.447], [7.698, 0.346, 4.124], [4.83, 9.322, 5.173], [9.493, 8.29, 4.071], [5.386, 7.717, 4.442], [3.435, 8.628, 6.243], [8.09, 4.944, 6.619], [6.345, 10.305, 5.376], [8.415, 7.617, 5.45], [1.709, 9.127, 5.236], [9.246, 10.39, 5.787], [6.727, 6.307, 5.645], [10.23, 7.105, 6.838], [7.258, 2.042, 5.269], [2.184, 5.177, 7.183], [3.678, 0.929, 7.12], [9.913, 2.411, 6.734], [0.573, 3.853, 6.89], [4.987, 5.459, 6.582], [7.68, 9.351, 6.783], [4.381, 7.154, 7.381], [0.994, 0.127, 5.881], [10.218, 0.599, 6.681], [8.079, 2.971, 6.749], [5.629, 1.426, 6.6], [6.286, 7.765, 7.385], [2.419, 8.978, 7.968], [6.467, 2.804, 7.964], [10.09, 6.826, 2.95], [9.985, 6.903, 2.0], [9.552, 5.044, 5.396], [6.706, 1.677, 2.732], [6.159, 1.301, 2.038], [6.772, 5.285, 3.134], [2.513, 8.651, 3.381], [1.832, 8.44, 2.737], [3.297, 10.146, 3.561], [2.305, 5.421, 9.23], [0.558, 8.512, 7.884], [3.218, 7.325, 8.889], [10.413, 5.525, 8.189], [7.14, 5.726, 9.19], [10.226, 9.302, 9.077], [8.743, 8.317, 8.402], [6.569, 0.089, 7.988], [5.682, 4.58, 8.316], [2.828, 10.268, 9.315], [1.508, 2.397, 8.384], [2.937, 1.247, 8.785], [9.985, 0.341, 8.558], [4.235, 4.652, 9.638], [4.3, 1.756, 9.952], [8.966, 3.383, 9.229], [8.664, 5.028, 8.43], [7.063, 7.592, 9.225], [6.362, 1.26, 9.625], [3.804, 8.442, 10.387], [2.538, 8.743, 11.796], [9.006, 0.152, 11.374], [2.023, 2.96, 12.134], [10.7, 2.132, 9.661], [4.703, 3.381, 10.885], [6.092, 9.123, 13.259], [7.985, 7.842, 11.047], [1.227, 1.394, 11.19], [10.438, 6.821, 12.668], [8.277, 3.392, 10.981], [7.465, 10.745, 11.102], [1.088, 4.162, 10.584], [0.776, 8.089, 11.888], [9.396, 1.993, 11.413], [1.908, 10.356, 11.065], [3.884, 3.501, 12.486], [6.519, 2.976, 10.944], [5.687, 8.558, 10.128], [9.014, 4.965, 11.596], [10.622, 9.562, 10.891], [8.605, 6.67, 12.285], [0.673, 4.175, 13.222], [6.704, 9.14, 11.582], [10.883, 5.23, 11.718], [0.87, 4.633, 14.048], [0.934, 6.65, 10.438], [7.514, 6.636, 13.689], [6.271, 8.259, 13.663]], "held_atoms": [0, 1, 2, 3, 4, 5, 6, 7, 8, 9, 10, 11, 12, 13, 14, 15, 16, 17, 18, 19, 20, 21, 22, 23, 24, 25, 26, 27, 28, 29, 30, 31, 32, 33, 34, 35, 36, 37, 38, 39, 40, 41, 42, 43, 44, 45, 46, 47, 48], "kicked_atoms": [95], "direction_of_the_kick": [0, 0, 1], "moves_of_over_0.2_Å_by_the_end_of_the_trial_at_6.48_eV": {"O 75": [-0.08, -0.14, 0.31], "O 87": [-0.04, -0.03, 0.2], "Ga 89": [0.0, -0.04, 0.32], "H 93": [-0.25, -0.17, 0.07], "F 95": [0.73, 0.19, 3.44], "H 96": [0.27, 0.46, 0.37]}}, "run_times": ["r²SCAN relaxation in VASP (97 atoms): 1,033 s on 16 vCPUs (Intel Xeon).", "single point in VASP (r²SCAN), 7 runs (96 to 97 atoms): 129 to 1,345 s each on 16 vCPUs (AMD EPYC, Intel Xeon).", "single points of a free atom or molecule in VASP, in several spin states (r²SCAN) (1 atoms): 45 s on 16 vCPUs (AMD EPYC).", "a leg of a r²SCAN trajectory in VASP, 13 runs (97 atoms): 1,833 to 7,031 s each on 16 vCPUs (AMD EPYC).", "single points in VASP (r²SCAN, r²SCAN+rVV10, PBEsol, RPBE), 2 runs (96 to 97 atoms): 354 to 905 s each on 16 vCPUs (AMD EPYC, Intel Xeon).", "single points of a free atom or molecule in VASP, in several spin states (r²SCAN, r²SCAN+rVV10, PBEsol, RPBE) (1 atoms): 59 s on 16 vCPUs (AMD EPYC).", "r²SCAN single point in VASP, with Bader's charges by critic2 (97 atoms): 233 s on 16 vCPUs (AMD EPYC).", "single points in VASP (r²SCAN, HSE06), 2 runs (96 to 97 atoms): 1,199 to 1,751 s each on 16 vCPUs (AMD EPYC).", "single points of a free atom or molecule in VASP, in several spin states (r²SCAN, HSE06) (1 atoms): 47 s on 16 vCPUs (AMD EPYC)."]}